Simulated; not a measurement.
{"formula": "C16H10CoN12", "space_group": "C2/m", "property": "band gap", "method": {"name": "HSE06, without phonons or spin–orbit coupling", "program": "dft", "known_error": "In our tests on 44 magnetic insulators of 3d metals, HSE06 missed the measured gap, mostly an edge of absorption, by 0.7 eV on average, and was usually too wide."}, "notes": ["Whether the gap is direct is judged in the zone of the magnetic cell, which is twice as large as the crystal's primitive cell and folds its bands.", "HSE06 can open a false gap in a magnetic chalcogenide, pnictide or intermetallic compound of V, Cr, Fe, Co or Ni that is really a metal, or make a real gap far too wide: in one of our tests three times the measured one.", "Excitations within a partly filled d shell can absorb light far below this gap.", "The remaining notes are on the crystal's structure and ground state.", "r²SCAN+rVV10 can choose the wrong magnetic order, or give one to a crystal that really has none."], "values": {"band_gap_eV": 3.92, "gap_type": "direct", "least_direct_gap_eV": 3.92}, "structure": {"cell": {"a": 16.987, "b": 7.157, "c": 7.893, "beta": 114.91}, "sites": [["Co", "2a", 0, 0, 0], ["C", "4i", 0.1243, 0, 0.5132], ["C", "4i", 0.1651, 0, 0.3919], ["C", "4i", 0.1774, 0, 0.7021], ["C", "4i", 0.256, 0, 0.4617], ["C", "4i", 0.2687, 0, 0.7702], ["C", "4i", 0.3102, 0, 0.6527], ["C", "8j", 0.0458, 0.345, 0.8012], ["N", "4i", 0.1326, 0, 0.2006], ["N", "4i", 0.1968, 0, 0.1513], ["N", "4i", 0.2708, 0, 0.3054], ["N", "4i", 0.4315, 0, 0.2531], ["N", "8j", 0.0274, 0.2027, 0.8461], ["H", "4i", 0.0543, 0, 0.4592], ["H", "4i", 0.1494, 0, 0.8025], ["H", "4i", 0.3068, 0, 0.92], ["H", "4i", 0.3285, 0, 0.2929], ["H", "4i", 0.3802, 0, 0.7055]], "relaxed_in": "r²SCAN+rVV10", "starting_structure": "a measured one from the Crystallography Open Database"}, "ground_state": {"method": "r²SCAN+rVV10", "program": "dft", "energy_above_hull_meV_per_atom": 283, "band_gap_eV": 1.53, "magnetic_order": "antiferromagnetic"}, "notes_on_the_results": {"notes": ["The remaining notes are on the crystal's structure and ground state.", "Its volume ends 5% smaller than in the measured structure from which it began. The calculation leaves out thermal and zero-point expansion.", "The spins lie 7.2 Å or more apart and hardly couple, so they would be paramagnetic at all but the lowest temperatures."]}, "run_times": {"this_property": ["HSE06 single point with band energies (78 atoms, 8 k-points, bands at 4 k-points, spin-polarised): 93 s on 32 vCPUs (AMD EPYC)."]}}